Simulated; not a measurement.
{"fragment": "COOH", "formula": "CHO2", "covered_by": "CH2CHCH2*, 3 in the cell, or 2.7 a nm²", "face": "Mo(110)", "about": "Part of a network of reactions for the thermal atomic layer deposition of Mo on itself. The slab was cut from the crystal at rev-vdW-DF2's lattice (a = 3.149 Å), and is 6.7 Å thick, with its lowest 50% of atoms held. In rev-vdW-DF2's tests of this slab with Cl, CO and an adatom, a finer k-mesh than the energies' moved an energy of adsorption by up to 0.03 eV (1.5%), a wider cell (where the site was the same) by 0.02 eV (0.8%), and more held layers by 0.02 eV (0.9%), where the percentages are of those energies' mean size. ", "method": "Plane-wave PAW DFT in our DFT code. rev-vdW-DF2 made the structures and vibrations, from starts that learned potentials proposed, and r²SCAN+rVV10, optB88-vdW and RPBE are single points on those structures. optB88-vdW is close kin to rev-vdW-DF2, so their agreement shows little. RPBE has no dispersion, so it binds large fragments too weakly, to the slab and to each other. A star marks what is adsorbed. Energies are electronic, with no zero-point energy unless they say so. PET-MAD ran with D3 dispersion. The slab is Mo64, with its lowest 32 atoms held, in a cell of 1.12 nm² by 22.5 Å, with a dipole correction. Its k-mesh is 2×2 shifted for structures and 3×3 for energies, which are extrapolated from a Gaussian smearing of 0.2 eV. Each energy had a search for lower electronic states. rev-vdW-DF2's also tested for a magnet, and the other methods have spin only where it found one. In a bond or a structure the slab's atoms are marked (s) and the layer's (l), and z is from the slab's highest atom under the layer alone. Atoms count as bonded within 1.22 times the sum of their covalent radii plus 0.1 Å, and hollows of different stacking aren't told apart. Wavenumbers are with the slab held still, so by the reduced mass the stretch of a bond to one of its atoms is too low, by up to about half where that atom is much the lighter. The layer is held still too, so the stretch of a heavy atom's bond to one of its light atoms can be several times too low. The layer's copies are spectators, and whatever the equation names is added to them. Every structure has that same count, which stay whole on the slab but are arranged anew, and its energy is taken against the layer alone, as its own search arranged it, which needn't be the lowest way. What is added can squeeze the spectators into the rest of a small cell, which can cost more than on a wide face at this coverage. Only a metal atom that is added, bare or in a complex, may bond to spectators, and not if one of its ligands is their like. Any other bond to one counts as another species, and so as another step. Whether such a layer would form, or last at a process's temperature, isn't tested here.", "the_layer_alone_in_rev-vdW-DF2": {"copies_by_their_bonds": {"C to 1 Mo; C to 2 Mo; C to 3 Mo; H to 1 Mo (×2)": 2, "C to 1 Mo; C to 3 Mo (×2); H to 1 Mo (×2)": 1}}, "known_errors": ["Against 9 binding energies of H, O and small molecules on Ru, Rh and Ir, derived from measurements, the mean absolute error was 0.33 eV (29% of the mean size) in rev-vdW-DF2, 0.49 (43%) in r²SCAN+rVV10, 0.33 (29%) in optB88-vdW and 0.29 (25%) in RPBE. In rev-vdW-DF2, all of them were too strong. RPBE's error is mostly that of NH₃ and two alkanes, which it binds too weakly or not at all. In rev-vdW-DF2, 7 differences between them of over 0.2 eV (0.61 on average) were 25% off, and 100% had the right sign. So rev-vdW-DF2 missed our pass mark (0.2 eV and 25%, with differences under 50% off and 85% right in sign). Trends between faces are barely tested. No measured case had a halogen, a precursor or a large ligand, or was on Mo or a compound.", "That check is of clean faces. Among spectators only two values were checked, water's binding among O on Ru and CO's barrier to burning among O on Rh (with 0.44 of a layer, against the measured 0.5), and the mean absolute error was 0.18 eV (20% of the mean size) in rev-vdW-DF2, 0.33 (37%) in r²SCAN+rVV10, 0.18 (21%) in optB88-vdW and 0.27 (30%) in RPBE. These are too few for a pass.", "A lower arrangement may exist. A fragment that is no step's reactant has seldom had such a start.", "Of 161 random states and tops on covered faces, a search twice as long from another seed found one lower by over 0.1 eV for 29 (18%), by 1.12 eV at most, and only a higher one for 25. It found one for 1 of the 2 that had none.", "In 14 random cases with no spin in the narrower cells, VASP's r²SCAN+rVV10 gave the saddles' heights over their two ends within 0.008 eV of this program's on average (1.0% of their mean size), and 0.04 eV at worst."], "search": "The learned potential PET-MAD relaxed 72 starts, and then 32 changes to the lowest. Some were set aside, as it broke up (2 starts). Another learned potential relaxed the lowest again. DFT relaxed 5 of the proposed structures.", "reaction": "2 H2O(g) + CH4(g) → COOH* + 3.5 H2(g)", "its_energy_eV": {"covered": {"rev-vdW-DF2": 0.59, "r²SCAN+rVV10": 0.69, "optB88-vdW": 0.5, "RPBE": 1.68, "range": "1.18 eV, 136% of their mean size (0.19 eV without RPBE)", "signs": "agree"}, "clean": {"rev-vdW-DF2": 0.56, "r²SCAN+rVV10": 0.6, "optB88-vdW": 0.51, "RPBE": 1.54}}, "rise_from_the_clean_face_eV": {"rev-vdW-DF2": 0.04, "r²SCAN+rVV10": 0.09, "optB88-vdW": -0.01, "RPBE": 0.14, "range": "0.15 eV, of values near zero (0.10 eV without RPBE)", "signs": "too near zero to tell"}, "in_rev-vdW-DF2": {"bonded": "O to 2 Mo; C to 3 Mo", "bonded_on_the_clean_face": "O to 3 Mo; C to 3 Mo", "bonds_to_the_slab_Å": {"O1–Mo(s)": [2.15, 2.24], "C2–Mo(s)": [2.12, 2.39, 2.56]}, "own_bonds_Å": {"O1–C2": 1.37, "C2–O3": 1.39, "O3–H4": 0.98}, "bader_charge_e": -1.1, "bader_charges_e": {"O1": -1.12, "C2": 0.54, "O3": -1.07, "H4": 0.55}, "work_function_eV": {"the_layer_alone": 3.64, "with_it": 3.54}, "wavenumbers_cm-1": "82 165 215 289 315 382 441 606 927 1048 1257 3518", "to_the_nearest_spectators_Å": ["O1–H(l) 2.49", "C2–H(l) 2.66", "O1–H(l) 3.20"], "structure_Å": "O1 0.00 0.00 1.63; C2 1.36 0.09 1.49; O3 2.04 -0.31 2.64; H4 1.38 -0.76 3.21; Mo(s) 0.19 -1.27 -0.09; Mo(s) -0.80 1.31 0.00; Mo(s) 2.86 -1.23 -0.11; Mo(s) 2.03 1.35 -0.08; H(l) -0.41 2.36 2.31; H(l) 2.87 2.11 2.35; H(l) -2.66 -1.77 1.87"}, "run_times": ["a search for a fragment's layers with the learned potential PET-MAD (128 atoms): 2,305 s on 16 vCPUs (AMD EPYC).", "anneals by molecular dynamics, and relaxations with a learned potential, and not DFT (88 atoms): 115 s on one shared H100.", "relaxations with a learned potential, and not DFT, 2 runs (88 to 92 atoms): 1 to 2 s each on one shared H100.", "rev-vdW-DF2 relaxation of a slab in our DFT code, 9 runs (88 to 92 atoms): 65 to 265 s each on 16 vCPUs (AMD EPYC, Intel Xeon).", "rev-vdW-DF2 single point on a slab in our DFT code, with a search for lower electronic states, 5 runs (88 to 92 atoms): 32 to 686 s each on 16 vCPUs (AMD EPYC, Intel Xeon).", "a search for a fragment's poses with the learned potential PET-MAD (68 atoms): 92 s on 16 vCPUs (AMD EPYC).", "a search for a fragment's poses among spectators with the learned potential PET-MAD (92 atoms): 271 s on 16 vCPUs (AMD EPYC).", "r²SCAN+rVV10 single point on a slab in our DFT code, with a search for lower electronic states, 2 runs (88 to 92 atoms): 117 to 287 s each on 16 vCPUs (AMD EPYC, Intel Xeon).", "optB88-vdW single point on a slab in our DFT code, with a search for lower electronic states, 2 runs (88 to 92 atoms): 44 to 100 s each on 16 vCPUs (AMD EPYC, Intel Xeon).", "RPBE single point on a slab in our DFT code, with a search for lower electronic states, 2 runs (88 to 92 atoms): 41 to 76 s each on 16 vCPUs (AMD EPYC, Intel Xeon).", "rev-vdW-DF2 force constants of an adsorbate by finite differences in our DFT code (92 atoms): 404 s on 16 vCPUs (AMD EPYC)."]}